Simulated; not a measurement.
{"title": "Later ligand exchange, on hydroxylated hexagonal La₂O₃(0001), with 10.0 OH per nm²: first AlMe₂(OiPr) monomer binds at O–H and loses Me as CH₄; and in this step the grafted group loses Me as CH₄ to another O–H", "sort": "later ligand exchange", "process": "Steps of this sort occur in a precursor's half-cycle of atomic layer deposition. These molecules and this surface are one of many combinations that were calculated for comparison, and need not be a working process.", "equation": "O–H* + O–AlMe(OiPr)* → (O)₂Al(OiPr)* + CH₄", "notation": "A star marks what is bound to the surface. The atoms before a grafted atom count the surface's hydrogens that its ligands have taken, and it may be bonded to more. Me is methyl and OiPr is isopropoxo.", "surface": "hydroxylated hexagonal La₂O₃(0001), with 10.0 OH per nm², carrying the product of O–H* + AlMe₂(OiPr) → O–AlMe(OiPr)* + CH₄. Its Al atom is bonded to one O and one OH of the face's own", "molecules": ["AlMe₂(OiPr), isopropoxodimethylaluminium (DMAI)", "CH₄, methane"], "series": [{"series": "on several surfaces: first AlMe₂(OiPr) monomer binds at X–H and loses Me as CH₄; and in this step the grafted group loses Me as CH₄ to another X–H", "what_changes": "the surface", "here": "hydroxylated hexagonal La₂O₃(0001), with 10.0 OH per nm²"}, {"series": "on hydroxylated hexagonal La₂O₃(0001), with 10.0 OH per nm²: first a precursor of Al binds at O–H and loses Me as CH₄; and in this step the grafted group loses Me as CH₄ to another O–H", "what_changes": "the rest of the precursor", "here": "AlMe₂(OiPr) monomer"}, {"series": "on hydroxylated hexagonal La₂O₃(0001), with 10.0 OH per nm²: AlMe₂(OiPr) monomer loses one Me after another, the first as it arrives from the gas", "what_changes": "the number of ligands already lost", "here": 1}], "method": {"slab": "The slab was cut from the bulk crystal, with 2 layers of five planes, of which the lowest is held. Water was split on it, at places that were sought with the learned potential PET-MAD and ranked in r²SCAN+rVV10. Its top layer is an oxyhydroxide, with one OH in twelve buried. Its back is bare and relaxed. The cell has r²SCAN+rVV10's own lattice constants. The ending has many forms. This is the lowest that a search found in this cell, and an adsorbate may bring about a lower one. For this record DFT relaxed all but the 45 held atoms of the slab's 123 (AlLa₃₆C₄H₂₁O₆₁), in a periodic cell of 11.79 by 11.79 Å at 120° (1.20 nm²) that is 30 Å high.", "dft": "Plane-wave PAW DFT in our DFT code, with a cutoff of 540 eV (around which the plane waves fade out), the Γ point alone, Gaussian smearing of 0.01 eV and a dipole correction. Each gas is one molecule in a box, at the same cutoff. Structures were converged on r²SCAN+rVV10's own forces, to 0.03 eV/Å unless a doubt says otherwise, by our optimiser, in which a learned potential only chooses the next point. Each energy is then a single point with a search for lower electronic states, magnetic ones included. The values in HSE06-D3(BJ), rev-vdW-DF2, RPBE and ωB97M-V are such single points on r²SCAN+rVV10's structures, and not those methods' own minima or saddles. RPBE has no dispersion term, so can put a state that dispersion binds, as it does a large adsorbed molecule, far too high.", "search": "Paths were searched with the potential PET-MAD (PET-MAD-S 1.6, learned from r²SCAN without spin), with D3(BJ) added. From 9 choices of reacting atoms it relaxed 224 poses with the bonds half made, tried to climb from 33 of them to saddles, and drove the bonds from 20 other starts, and found 42 paths, repeats included. The choices were of these sorts: at an OH bonded to one Al and two La, with that group's own hydrogen; at an OH bonded to three La, with that group's own hydrogen; at an OH bonded to two La, with that group's own hydrogen; at an OH bonded to one Al and two La, with the proton of a neighbour, an OH bonded to two La; at an OH bonded to three La, with the proton of a neighbour, an OH bonded to three La; at an OH bonded to one Al and two La, with the proton of a neighbour, an OH bonded to three La. A second learned potential made 186 further searches for saddles. The path that is given began as the second potential's proposal. 10 of the lowest paths were then tried in DFT. The record gives one that runs downhill from the gas if there is one, and otherwise the lowest, preferring those without side reactions. Each saddle has a negative curvature in DFT, and was followed down on both sides. A lower path, or another reaction altogether, may exist.", "zero_point_terms": "They are harmonic, from the vibrations of 15 atoms at and around the reacting bonds, with all the others held. Each is for r²SCAN+rVV10's own states, and needn't suit a method whose value is between others."}, "known_errors": ["This sort of step missed our check against measurements. Against 4 measured apparent activation energies, of silanes with silica's OH and of water with Al–CH₃, with zero-point terms added, r²SCAN+rVV10 was off by 0.27 eV on average (31% of their mean size), and too low in 2. On the same structures the error was 0.26 eV (30%) in HSE06-D3(BJ), 0.28 eV (33%) in rev-vdW-DF2, 0.48 eV (56%) in RPBE. Of 5 differences over 0.3 eV between those cases, r²SCAN+rVV10 had the right sign in 3, and was off by 0.45 eV (55%) on average. One reference was measured in supercritical CO₂, and one is our slope through two measured rates. No barrier of a metal precursor, or on a nitride, was checked. As a rough test of energies, one molecule's ligand exchanges in r²SCAN+rVV10 released this share of a whole cycle's measured heat, which includes the film's condensation: 72% for Al₂O₃.", "In 97 random steps of this kind, searched with one potential, a second search with twice the tries found a path more than 0.1 eV lower, or one with no barrier, in 16, where barriers averaged 0.9 eV. Three slower ones hadn't ended, and neither search can find a mechanism that wasn't among its routes.", "On our structures, mostly of non-metals, VASP's single points repeated 133 of r²SCAN+rVV10's barriers to 0.008 eV on average (1% of their mean size), and 159 reaction energies to 0.012 eV (1%). A finer k-mesh moved such values by under 0.01 eV on average (under 1%), and by 0.17 eV at most.", "Energies are electronic ones, extrapolated to no smearing, with no zero-point, thermal or entropy terms and no spin–orbit coupling. They hold for this slab and coverage, and the slab's size wasn't varied for this case."], "doubts": ["Some of these results are doubtful; see the notes after them."], "reacting_bonds": {"site_and_mechanism": "at an OH bonded to three La, with that group's own hydrogen", "bonds_to_form": ["H103–C109", "Al108–O100"], "bonds_to_break": ["O100–H103", "Al108–C109"]}, "outcome": "Two saddles were found on the path.", "values": [{"quantity": "barrier", "definition": "The energy of saddle 2 less that of the surface before the step. It's the path's largest rise from a minimum to a later saddle. The path itself starts 0.07 eV above the latter, and no barrier between those two was calculated.", "eV": {"r²SCAN+rVV10": 1.5, "HSE06-D3(BJ)": 1.5, "rev-vdW-DF2": 1.39, "RPBE": 1.01, "ωB97M-V": 1.73}, "agreement": "The slab's 4 methods with dispersion span 0.34 eV, or 23% of r²SCAN+rVV10's value.", "zero_point_term_to_add_eV": {"r²SCAN+rVV10": -0.11}}, {"quantity": "reverse barrier", "definition": "The energy of saddle 2 less that of the path's end. It's the largest such rise on the way back from the path's end.", "eV": {"r²SCAN+rVV10": 1.67, "HSE06-D3(BJ)": 1.67, "rev-vdW-DF2": 1.65, "RPBE": 1.8, "ωB97M-V": 1.78}, "agreement": "The slab's 4 methods with dispersion span 0.13 eV, or 8% of r²SCAN+rVV10's value.", "zero_point_term_to_add_eV": {"r²SCAN+rVV10": -0.11}}, {"quantity": "reaction energy", "definition": "The energy of the products apart less that of the surface before the step. It's negative where the step releases energy. The surface after was relaxed from this path's end, and may not be in its lowest form.", "eV": {"r²SCAN+rVV10": 0.02, "HSE06-D3(BJ)": 0.06, "rev-vdW-DF2": -0.11, "RPBE": -0.89, "ωB97M-V": 0.15}, "agreement": "The slab's 4 methods with dispersion disagree on the sign, and span 0.26 eV.", "zero_point_term_to_add_eV": {"r²SCAN+rVV10": -0.04}}, {"quantity": "reaction energy before anything leaves", "definition": "The energy of the path's end less that of the surface before the step.", "eV": {"r²SCAN+rVV10": -0.17, "HSE06-D3(BJ)": -0.18, "rev-vdW-DF2": -0.26, "RPBE": -0.79, "ωB97M-V": -0.05}, "agreement": "The slab's 4 methods with dispersion agree on the sign, and span 0.21 eV, or 124% of r²SCAN+rVV10's value. RPBE, without dispersion, has the same sign as r²SCAN+rVV10.", "zero_point_term_to_add_eV": {"r²SCAN+rVV10": 0.01}}, {"quantity": "desorption energy of what leaves", "definition": "The energy of the products apart less that of the path's end. It includes the surface's relaxation afterwards, and no barrier to it was searched for.", "eV": {"r²SCAN+rVV10": 0.2, "HSE06-D3(BJ)": 0.23, "rev-vdW-DF2": 0.15, "RPBE": -0.1, "ωB97M-V": 0.2}, "agreement": "The slab's 4 methods with dispersion agree on the sign, and span 0.08 eV, or 40% of r²SCAN+rVV10's value. RPBE, without dispersion, has the opposite sign to r²SCAN+rVV10.", "zero_point_term_to_add_eV": {"r²SCAN+rVV10": -0.04}}], "rate_constants": {"about": "log₁₀ of rates in s⁻¹ over one saddle at one site, by harmonic transition-state theory. Each takes its method's energies, and r²SCAN+rVV10's quantum vibrations of the atoms that the zero-point terms cover, with those under 50 cm⁻¹ raised to that. The spread is that of the methods with dispersion. It isn't the whole error, since tunnelling, other paths, anharmonic motion and the other atoms' entropy are left out. None is given where a barrier is too low for the theory, or from a molecule that the method binds by under 3kT. They haven't been checked against measurements, and aren't rates of growth or etching.", "tables": [{"of": "From the surface before the step over saddle 2.", "rates": [{"celsius": 100, "log10_per_second": {"r²SCAN+rVV10": -6.0, "HSE06-D3(BJ)": -6.0, "rev-vdW-DF2": -4.6, "RPBE": 0.6, "ωB97M-V": -9.2}, "spread_in_decades": 4.6}, {"celsius": 200, "log10_per_second": {"r²SCAN+rVV10": -2.0, "HSE06-D3(BJ)": -2.0, "rev-vdW-DF2": -0.9, "RPBE": 3.2, "ωB97M-V": -4.5}, "spread_in_decades": 3.6}, {"celsius": 300, "log10_per_second": {"r²SCAN+rVV10": 0.6, "HSE06-D3(BJ)": 0.6, "rev-vdW-DF2": 1.5, "RPBE": 4.9, "ωB97M-V": -1.5}, "spread_in_decades": 3.0}, {"celsius": 400, "log10_per_second": {"r²SCAN+rVV10": 2.4, "HSE06-D3(BJ)": 2.4, "rev-vdW-DF2": 3.2, "RPBE": 6.1, "ωB97M-V": 0.7}, "spread_in_decades": 2.5}]}, {"of": "Backwards from the path's end over saddle 2. The molecule can desorb instead, so this doesn't rank gases by how readily they react.", "rates": [{"celsius": 100, "log10_per_second": {"r²SCAN+rVV10": -9.9, "HSE06-D3(BJ)": -9.9, "rev-vdW-DF2": -9.6, "RPBE": null, "ωB97M-V": -11.4}, "spread_in_decades": 1.8}, {"celsius": 200, "log10_per_second": {"r²SCAN+rVV10": -5.5, "HSE06-D3(BJ)": -5.6, "rev-vdW-DF2": null, "RPBE": null, "ωB97M-V": -6.7}}, {"celsius": 300, "log10_per_second": {"r²SCAN+rVV10": -2.7, "HSE06-D3(BJ)": -2.7, "rev-vdW-DF2": null, "RPBE": null, "ωB97M-V": -3.7}}, {"celsius": 400, "log10_per_second": {"r²SCAN+rVV10": null, "HSE06-D3(BJ)": -0.7, "rev-vdW-DF2": null, "RPBE": null, "ωB97M-V": null}}]}]}, "notes": ["Where two minima follow each other on the path, the saddle between them wasn't located. They can differ in conformation or in bonding.", "A separate search over sites and conformers found no product of this equation alone that lies more than 0.05 eV below this path's."], "states": {"about": "All of these are r²SCAN+rVV10's, unless a key names another method. An atom's number is its place in the cell, and a bonded neighbour is any atom within about 1.3 times the sum of the covalent radii, which at a saddle can be a mere contact. Energies count from the surface before the step, with any arriving gas far away. An imaginary wavenumber is from DFT's curvature along a direction that the optimiser's model gave, so its size is a lower limit. Stiff vibrations are the harmonic ones above 1300 cm⁻¹, of the atoms around the reacting bonds alone. A slab's gap and edges are those of the whole thin slab at its k-points, surface states and underside included, so they aren't the material's own. Where a molecule has no bound empty level, its LUMO is a state of its box. The dipole is the whole cell's, and is positive where its positive end is on top.", "in_order": [{"state": "the surface before the step", "is": "a minimum", "energy_eV": 0.0, "lengths_Å": {"H103–C109": 2.41, "Al108–O100": 3.41, "O100–H103": 0.96, "Al108–C109": 1.97}, "stiff_vibrations_per_cm": [1453, 1465, 2928, 2990, 3047, 3058, 3471, 3828], "bonded_neighbours_Å": {"O100": "H103 0.96, La79 2.37, La74 2.72, La77 2.73", "H103": "O100 0.96", "Al108": "O86 1.76, O116 1.79, O93 1.80, C109 1.97", "C109": "H110 1.10, H111 1.10, H112 1.10, Al108 1.97"}, "bader_charges_e": {"O100": -1.33, "H103": 0.56, "Al108": 2.51, "C109": -0.7}, "gap_eV": {"r²SCAN+rVV10": 3.99, "HSE06-D3(BJ)": 4.64}, "band_edges_from_the_vacuum_eV": {"r²SCAN+rVV10": {"highest_filled": -5.01, "lowest_empty": -1.02}, "HSE06-D3(BJ)": {"highest_filled": -5.64, "lowest_empty": -1.0}}, "dipole_e_Å": 0.43}, {"state": "the path's start", "is": "a minimum", "energy_eV": 0.07, "lengths_Å": {"H103–C109": 2.38, "Al108–O100": 3.43, "O100–H103": 0.96, "Al108–C109": 1.98}}, {"state": "saddle 1", "is": "a saddle", "energy_eV": 0.83, "lengths_Å": {"H103–C109": 2.51, "Al108–O100": 2.17, "O100–H103": 0.96, "Al108–C109": 2.0}, "angles_deg": {"O100–H103–C109": 100, "Al108–C109–H103": 69, "H103–O100–Al108": 104, "C109–Al108–O100": 86}, "imaginary_wavenumber_per_cm": 50, "stiff_vibrations_per_cm": [1462, 1464, 2970, 3017, 3026, 3053, 3709, 3771], "bonded_neighbours_Å": {"O100": "H103 0.96, Al108 2.17, La74 2.62, La79 2.69", "H103": "O100 0.96", "Al108": "O86 1.82, O116 1.84, O93 1.87, O100 2.17, C109 2.00", "C109": "H111 1.10, H110 1.10, H112 1.10, Al108 2.00"}, "bader_charges_e": {"O100": -1.36, "H103": 0.54, "Al108": 2.52, "C109": -0.64}, "gap_eV": {"r²SCAN+rVV10": 3.86, "HSE06-D3(BJ)": 4.56}, "dipole_e_Å": 0.36}, {"state": "intermediate 1", "is": "a minimum", "energy_eV": 0.83, "lengths_Å": {"H103–C109": 2.52, "Al108–O100": 2.05, "O100–H103": 0.97, "Al108–C109": 2.01}}, {"state": "intermediate 2", "is": "a minimum", "energy_eV": 0.82, "lengths_Å": {"H103–C109": 2.52, "Al108–O100": 1.97, "O100–H103": 0.96, "Al108–C109": 2.02}}, {"state": "saddle 2", "is": "a saddle", "energy_eV": 1.5, "lengths_Å": {"H103–C109": 1.5, "Al108–O100": 1.87, "O100–H103": 1.16, "Al108–C109": 2.31}, "angles_deg": {"O100–H103–C109": 160, "Al108–C109–H103": 53, "H103–O100–Al108": 70, "C109–Al108–O100": 77}, "imaginary_wavenumber_per_cm": 1015, "stiff_vibrations_per_cm": [1459, 1471, 1838, 2871, 2977, 3032, 3066, 3859], "bonded_neighbours_Å": {"O100": "H103 1.16, Al108 1.87, La79 2.48, La77 2.84, La74 2.85", "H103": "O100 1.16, Al108 1.84", "Al108": "O116 1.77, O86 1.81, O93 1.81, O100 1.87, H103 1.84, C109 2.31", "C109": "H111 1.09, H112 1.10, H110 1.10, Al108 2.31"}, "bader_charges_e": {"O100": -1.47, "H103": 0.46, "Al108": 2.56, "C109": -0.51}, "gap_eV": {"r²SCAN+rVV10": 3.78, "HSE06-D3(BJ)": 4.4}, "dipole_e_Å": 0.46, "other_bonds_since_the_reactants": "La78–O93 and La81–O116 parted"}, {"state": "the path's end", "is": "a minimum", "energy_eV": -0.17, "lengths_Å": {"H103–C109": 1.09, "Al108–O100": 1.75, "O100–H103": 2.72, "Al108–C109": 3.94}, "bonded_neighbours_Å": {"O100": "Al108 1.75, La79 2.33, La77 2.64, La74 2.95", "H103": "C109 1.09", "Al108": "O116 1.74, O100 1.75, O86 1.76, O93 1.77", "C109": "H110 1.09, H111 1.09, H112 1.09, H103 1.09"}, "bader_charges_e": {"O100": -1.54, "H103": 0.03, "Al108": 2.56, "C109": -0.02}, "gap_eV": {"r²SCAN+rVV10": 3.83, "HSE06-D3(BJ)": 4.48}, "dipole_e_Å": 0.54, "other_bonds_since_the_reactants": "La78–O93 and La81–O116 parted"}, {"state": "the surface after the step", "is": "a minimum", "lengths_Å": {"Al108–O100": 1.75}, "stiff_vibrations_per_cm": [2787, 3875], "bonded_neighbours_Å": {"O100": "Al108 1.75, La79 2.33, La77 2.63, La74 2.95", "Al108": "O116 1.74, O100 1.75, O86 1.76, O93 1.77"}, "bader_charges_e": {"O100": -1.54, "Al108": 2.56}, "gap_eV": {"r²SCAN+rVV10": 3.81, "HSE06-D3(BJ)": 4.46}, "band_edges_from_the_vacuum_eV": {"r²SCAN+rVV10": {"highest_filled": -4.77, "lowest_empty": -0.96}, "HSE06-D3(BJ)": {"highest_filled": -5.41, "lowest_empty": -0.95}}, "dipole_e_Å": 0.58, "other_bonds_since_the_reactants": "La78–O93 and La81–O116 parted"}, {"state": "the leaving gas", "is": "a molecule of CH₄", "lengths_Å": {"H103–C109": 1.09}, "bonded_neighbours_Å": {"H103": "C109 1.09", "C109": "H103 1.09, H112 1.09, H110 1.09, H111 1.09"}, "bader_charges_e": {"H103": -0.01, "C109": 0.02}, "homo_lumo_gap_eV": {"r²SCAN+rVV10": 9.74, "HSE06-D3(BJ)": 10.18}}]}, "structures": {"about": "Positions in Å of the reacting groups and the atoms that hold them, with the vacuum along +z. The slab is periodic in its plane, so two bonded atoms may be printed a cell apart. The minima and saddles are r²SCAN+rVV10's.", "the path's start": "La74 2.09 7.95 15.81; La77 5.83 7.87 15.79; La79 3.72 4.62 15.83; O86 4.03 9.34 16.87; O93 1.53 9.71 17.66; O100 3.93 6.54 17.21; H103 3.90 6.87 18.11; Al108 3.19 9.67 18.38; C109 3.26 8.36 19.86; H110 2.76 8.76 20.75; H111 4.26 8.06 20.17; H112 2.71 7.44 19.61; O116 3.56 11.37 18.76", "saddle 1": "La74 1.99 8.01 15.59; La77 5.91 7.85 15.68; La79 3.65 4.81 15.87; O86 4.03 9.12 16.47; O93 1.74 9.58 17.57; O100 3.42 6.93 17.51; H103 3.02 6.44 18.24; Al108 3.41 9.00 18.18; C109 2.92 8.26 19.97; H110 2.76 9.04 20.73; H111 3.62 7.54 20.41; H112 1.96 7.73 19.89; O116 4.40 10.51 18.52", "saddle 2": "La74 1.97 8.02 15.84; La77 5.93 7.80 15.68; La79 3.73 4.80 15.88; O86 4.12 9.20 16.58; O93 2.23 9.04 18.25; O100 3.95 6.74 17.42; H103 3.75 6.64 18.57; Al108 3.93 8.43 18.21; C109 3.49 7.03 19.99; H110 3.34 7.96 20.56; H111 4.25 6.47 20.53; H112 2.54 6.49 20.09; O116 5.44 9.09 18.87", "the path's end": "La74 1.89 7.99 15.97; La77 5.90 7.79 15.66; La79 3.77 4.81 15.93; O86 4.03 9.25 16.77; O93 2.33 8.38 18.64; O100 4.17 6.66 17.30; H103 3.09 5.50 19.52; Al108 4.02 8.17 18.16; C109 2.32 5.31 20.26; H110 2.42 6.01 21.09; H111 2.40 4.29 20.65; H112 1.34 5.43 19.80; O116 5.35 8.45 19.25"}, "notes_on_the_results": {"doubts": ["The step draws O93 and O100, which are to hold Al108, from 4.0 to 2.8 Å apart. Its energies include any strain of that, and may be far lower at a closer pair."]}, "run_times": ["search for the lowest product with the learned potential PET-MAD and D3(BJ), 2 runs (123 to 128 atoms): 479 to 704 s each on 16 vCPUs (AMD EPYC).", "first guesses at the step's saddles with the learned potential PET-MAD and D3(BJ), 2 runs (123 to 128 atoms): 628 to 721 s each on 16 vCPUs (AMD EPYC).", "relaxations with a learned potential, and not DFT, 2 runs (118 to 123 atoms): 10 to 67 s each on one shared H100.", "checks of the proposed structures with the learned potential PET-MAD and D3(BJ), 3 runs (123 to 128 atoms): 75 to 211 s each on 8 vCPUs (AMD EPYC).", "r²SCAN+rVV10 relaxation in our DFT code, with the learned potential PET-MAD choosing the steps, 11 runs (108 to 123 atoms): 43 to 296 s each on 16 vCPUs (AMD EPYC, Intel Xeon).", "r²SCAN+rVV10 single point in our DFT code, with a search for lower electronic states, 19 runs (108 to 123 atoms): 85 to 280 s each on 16 vCPUs (AMD EPYC, AMD EPYC 9755, Intel Xeon, Intel Xeon 6975P-C).", "r²SCAN+rVV10 relaxation of a molecule in our DFT code, with the learned potential PET-MAD choosing the steps, 3 runs (5 to 20 atoms): 19 to 46 s each on 8 vCPUs (AMD EPYC).", "r²SCAN+rVV10 single point of a molecule in our DFT code, with a search for lower electronic states, 3 runs (5 to 20 atoms): 16 to 35 s each on 8 vCPUs (AMD EPYC).", "search for the step's paths with the learned potential PET-MAD and D3(BJ) (123 atoms): 3,928 s on 16 vCPUs (Intel Xeon).", "searches for saddles and their ends with a learned potential, and not DFT, 3 runs (123 atoms): 54 to 468 s each on one shared H100.", "turning groups about their bonds, with no energies: 3 s on 4 vCPUs (Intel Xeon).", "r²SCAN+rVV10 search for saddles and their ends in our DFT code, with the learned potential PET-MAD choosing the steps (123 atoms): 6,340 s on 16 vCPUs (AMD EPYC).", "rev-vdW-DF2 single point of a molecule in our DFT code, with a search for lower electronic states (5 atoms): 18 s on 8 vCPUs (AMD EPYC).", "RPBE single point of a molecule in our DFT code, with a search for lower electronic states (5 atoms): 10 s on 8 vCPUs (AMD EPYC).", "HSE06-D3(BJ) single point of a molecule in our DFT code, with a search for lower electronic states (5 atoms): 17 s on 8 vCPUs (AMD EPYC).", "ωB97M-V single point of a molecule in our DFT code, with a search for lower electronic states (5 atoms): 52 s on 8 vCPUs (AMD EPYC).", "rev-vdW-DF2 single point in our DFT code, with a search for lower electronic states (123 atoms): 136 s on 16 vCPUs (Intel Xeon).", "RPBE single point in our DFT code, with a search for lower electronic states (123 atoms): 50 s on 16 vCPUs (Intel Xeon).", "HSE06-D3(BJ) single point in our DFT code, with a search for lower electronic states (123 atoms): 15 s on one H100.", "ωB97M-V single point in our DFT code, with a search for lower electronic states (123 atoms): 43 s on one H100.", "rev-vdW-DF2 single points on 4 structures in our DFT code, with a search for lower electronic states (123 atoms): 447 s on 16 vCPUs (Intel Xeon).", "RPBE single points on 4 structures in our DFT code, with a search for lower electronic states (123 atoms): 264 s on 16 vCPUs (Intel Xeon 6975P-C).", "HSE06-D3(BJ) single points on 4 structures in our DFT code, with a search for lower electronic states (123 atoms): 72 s on one H100.", "ωB97M-V single points on 4 structures in our DFT code, with a search for lower electronic states (123 atoms): 150 s on one H100.", "r²SCAN+rVV10 force constants by finite differences in our DFT code, 5 runs (118 to 123 atoms): 889 to 2,178 s each on 16 vCPUs (AMD EPYC, AMD EPYC 9755, Intel Xeon, Intel Xeon Platinum 8488C).", "r²SCAN+rVV10 force constants by finite differences in our DFT code (5 atoms): 98 s on 8 vCPUs (AMD EPYC)."]}